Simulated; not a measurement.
{"formula": "Ca4Sb2O", "space_group": "I4/mmm", "property": "electric field gradients and quadrupole couplings", "method": {"name": "r²SCAN+rVV10", "program": "dft", "known_error": "In our tests on 74 crystals, 83 quadrupole couplings of various elements lay typically 10% from the measured ones, and within 25% four times in five, though small ones can be far off."}, "notes": ["The gradients are for atoms at rest. Vzz is the tensor's principal value of largest size. A coupling is the size of eQVzz/h, for the isotope's tabulated quadrupole moment Q (Stone, IAEA, INDC(NDS)-0833, 2021). A site's number counts its element's sites in the structure's order.", "Spin–orbit coupling is left out, which can move the gradients at and beside Sb. In our tests it moved some heavy elements' by next to nothing, and Bi's in Bi₂Se₃ by over half.", "The remaining notes are on the crystal's structure and ground state.", "The gap in r²SCAN+rVV10 is typically 20 to 30% too narrow, by our tests.", "With spin–orbit coupling a gap in r²SCAN+rVV10 is usually too narrow, so it needn't be nearer the real one than the gap without."], "values": {"sites": {"Ca1": {"Vzz_1e21_V_per_m2": -4.85, "asymmetry": 0.14, "isotope": "43Ca", "quadrupole_coupling_size_MHz": 4.78, "highest_NQR_line_MHz": 1.02}, "Ca2": {"Vzz_1e21_V_per_m2": -0.76, "asymmetry": 0.0, "isotope": "43Ca", "quadrupole_coupling_size_MHz": 0.745, "highest_NQR_line_MHz": 0.16}, "Sb": {"Vzz_1e21_V_per_m2": -2.96, "asymmetry": 0.0, "Vzz_axis": "along c (towards a neighbouring Ca)", "isotope": "121Sb", "quadrupole_coupling_size_MHz": 38.9, "highest_NQR_line_MHz": 11.7}, "O": {"Vzz_1e21_V_per_m2": 3.22, "asymmetry": 0.0, "isotope": "17O", "quadrupole_coupling_size_MHz": 1.99, "highest_NQR_line_MHz": 0.598}}}, "structure": {"cell": {"a": 4.669, "c": 16.207}, "sites": [["Ca", "4c", 0, 0.5, 0], ["Ca", "4e", 0, 0, 0.1651], ["Sb", "4e", 0, 0, 0.3607], ["O", "2a", 0, 0, 0]], "relaxed_in": "r²SCAN+rVV10", "starting_structure": "a measured one from the Crystallography Open Database"}, "ground_state": {"method": "r²SCAN+rVV10", "program": "dft", "energy_above_hull_meV_per_atom": 0, "magnetic_order": "none"}, "notes_on_the_results": {"notes": ["By Löwdin's projections, Sb's p orbital along the axis of Vzz holds 1.44 electrons, and the two across it 1.42 each on average. These counts move charge from anions to cations, so they compare only between sites with like neighbours, and to about 0.03 electron. So small an imbalance says little about the gradient."]}, "run_times": {"this_property": ["r²SCAN+rVV10 single point with electric field gradients (7 atoms, 243 k-points): 12 s on 4 vCPUs (AMD EPYC).", "r²SCAN+rVV10 single point (7 atoms, 243 k-points): 17 s on 4 vCPUs (AMD EPYC).", "Together these used 1.9 vCPU-minutes."]}}